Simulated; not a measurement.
{"material": "amorphous Si₇₈La₁₆B₆ oxynitride with 44% N", "nominal_atomic_percent": {"B": 2.35, "La": 6.28, "N": 26.74, "O": 34.03, "Si": 30.6}, "how_its_cells_were_made": "The learned potential PET-MAD-S 1.6 cooled 6 melts of about 99 atoms (starting temperature 4000 to 4300 K) at 110 to 120 K/ps, with its pressure corrected to DFT's, to 45% of their starting temperature, and then to 300 K in a few ps. VASP, in r²SCAN+rVV10 without spin, then relaxed each glass's atoms and volume at 0 K. Springs kept the hot anions from pairing. So fast a quench leaves more disorder than a real glass has, and the composition may really crystallise or unmix.", "cell": "Number 5 of 6. One cell's values scatter about the glass's.", "atoms_in_the_cell": {"B": 3, "La": 6, "N": 27, "O": 33, "Si": 30}, "structure": {"method": "A learned potential's quench, last relaxed in r²SCAN+rVV10 by our DFT code.", "cubic_cell_side_angstrom": 10.846, "positions_angstrom": {"B": [[3.85, 7.51, 0.53], [1.25, 2.97, 6.25], [3.24, 2.44, 0.18]], "La": [[5.08, 4.77, 9.89], [8.05, 0.04, 1.15], [5.17, 10.63, 6.44], [5.6, 3.91, 6.39], [10.09, 3.8, 0.52], [4.62, 5.09, 2.75]], "N": [[3.07, 2.32, 9.55], [10.62, 8.46, 1.52], [0.52, 7.33, 9.76], [6.88, 9.13, 7.72], [7.56, 8.77, 10.56], [6.38, 2.65, 8.77], [6.28, 6.43, 0.85], [9.56, 9.17, 8.45], [1.1, 1.62, 3.2], [0.98, 8.71, 4.23], [6.86, 3.98, 4.26], [3.0, 0.21, 7.49], [4.8, 8.64, 0.36], [0.97, 3.09, 7.66], [8.87, 10.46, 6.31], [6.79, 1.57, 5.53], [9.45, 3.16, 9.23], [4.39, 3.06, 0.82], [5.64, 0.61, 0.38], [6.63, 1.78, 2.49], [7.85, 0.36, 9.52], [8.94, 1.75, 4.14], [2.23, 2.04, 5.69], [0.65, 3.63, 5.13], [5.07, 0.09, 8.91], [7.74, 7.16, 6.46], [7.47, 4.5, 10.3]], "O": [[3.08, 10.54, 10.31], [4.53, 5.87, 5.02], [2.55, 7.43, 6.11], [10.07, 10.51, 3.03], [7.09, 9.09, 4.87], [7.24, 6.55, 3.64], [9.22, 8.21, 3.85], [0.92, 5.9, 0.81], [9.24, 6.28, 0.5], [1.92, 4.72, 9.61], [3.62, 4.14, 7.68], [3.96, 1.12, 2.63], [0.17, 7.71, 6.91], [5.68, 6.33, 8.18], [3.75, 8.29, 4.0], [3.67, 6.82, 1.65], [9.76, 1.82, 1.6], [10.59, 0.79, 8.48], [3.2, 6.93, 10.23], [6.99, 8.75, 2.25], [5.01, 8.1, 6.34], [9.36, 2.18, 6.73], [0.67, 6.23, 4.75], [0.62, 10.52, 6.39], [2.91, 10.45, 5.0], [2.22, 1.79, 0.87], [2.29, 10.13, 2.4], [9.76, 5.2, 6.37], [9.5, 4.96, 3.8], [2.97, 3.7, 3.52], [7.65, 4.57, 7.58], [9.28, 6.47, 8.53], [8.0, 4.65, 1.92]], "Si": [[10.29, 2.34, 8.06], [10.38, 7.68, 8.43], [2.39, 3.53, 8.53], [3.96, 7.33, 5.33], [4.67, 10.19, 10.52], [8.49, 1.22, 5.73], [7.92, 9.56, 9.14], [7.91, 5.04, 3.51], [10.55, 4.99, 5.01], [6.23, 7.54, 7.34], [7.71, 5.63, 0.61], [10.52, 8.91, 3.08], [1.03, 7.57, 5.53], [6.43, 8.1, 0.73], [7.96, 8.97, 6.32], [7.62, 8.13, 3.63], [5.19, 1.73, 1.66], [3.37, 0.68, 9.0], [2.5, 9.36, 3.83], [8.58, 5.88, 7.21], [6.34, 1.1, 9.52], [2.06, 0.41, 6.18], [10.62, 7.18, 0.55], [10.23, 1.29, 3.08], [1.73, 6.23, 10.23], [1.83, 2.82, 4.19], [2.38, 0.92, 2.24], [7.82, 3.57, 8.98], [10.2, 10.45, 7.45], [7.22, 2.3, 3.96]]}}, "density": {"method": "The volume that VASP's r²SCAN+rVV10 gave after the learned potential's quench.", "known_error": "It was 4% from the measured density (root mean square) in 45 oxide glasses and dense films.", "g_per_cm3": 3.4}, "thermal_conductivity": {"method": "Calculated by the harmonic theory of Allen and Feldman, in r²SCAN+rVV10 without spin, by our plane-wave PAW DFT code. That relaxed the cell's atoms again at its volume, to 0.003 eV/Å, and found its force constants by perturbation theory, at 500 eV and Γ. They were interpolated to 4×4×4 wavevectors, with the long-ranged forces of the Born charges. A mode's diffusivity sums its couplings to the others by the heat flux, and we gave that sum's delta function a Gaussian's standard deviation of 1.6 meV, which is four spacings of the lower half of the modes. The modes have Bose–Einstein statistics, and the structure is frozen at every temperature. Anharmonicity, the long free paths of sound waves, any electrons' heat and a film's interfaces are left out.", "known_error": "It usually reads low, and it failed its check on films. For about 55 bulk oxide glasses at room temperature, it gave a median 0.8 of the measured value, and 0.65 to 1.1 for eight in ten. About a quarter of those were measured as diffusivities, which we multiplied by our own heat capacities. For 19 oxide and nitride films the median was 0.8 too, but that range was 0.5 to 1.6, and it predicted the changes between one laboratory's films no better than assuming none. In–Zn and In–Ga–Zn oxides read 0.45 to 0.75, and no oxide of Hf or Zr could be checked. Other temperatures are nearly unchecked, and the cold values can be much lower still, as Si₃N₄'s was at 100 K.", "at_300_k_w_per_m_k": 0.927, "along_x_y_and_z_at_300_k_w_per_m_k": [0.856, 0.961, 0.963], "by_temperature_w_per_m_k": {"100 K": 0.399, "150 K": 0.593, "200 K": 0.738, "250 K": 0.845, "300 K": 0.927, "400 K": 1.04, "500 K": 1.11, "600 K": 1.15}}, "dielectric_response": {"method": "Perturbation theory in r²SCAN+rVV10 by our DFT code, on a shifted 2×2×2 mesh, with the ions' part from the harmonic modes at Γ. One soft mode can dominate that part in a cell.", "known_error": "These weren't themselves checked against measurements. In 356 oxide cells both constants were a median 2% above those of a method in VASP, whose static constant erred by about 25% against measured oxides. That one was 1.6 to 1.8 times too high for five of nine films with much La or Zr, and only 0.4 to 0.6 of the four highest measured constants, those of Nb₂O₅, SrTa₂O₆, LaLuO₃ and a bismuth borate.", "electronic_dielectric_constant": 3.37, "static_dielectric_constant": 9.14, "mean_born_charges_e": {"B": 2.08, "La": 3.89, "N": -2.3, "O": -1.96, "Si": 3.24}}, "run_times": ["r²SCAN+rVV10 relaxation, perturbation theory with a field and Allen–Feldman sums in our DFT code (99 atoms): 420 s on 16 vCPUs (AMD EPYC)."]}